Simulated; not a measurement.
{"formula": "RhPtSn2", "space_group": "P-3m1", "property": "relaxed structure and formation energy", "method": {"name": "r²SCAN", "program": "our DFT code", "known_error": "On alloys and other crystals with few anions or none in our tests, it missed measured formation enthalpies by 0.05 eV per atom and volumes by 1.5% on average. Its competing phases and elements may have used one too. Put on one zero, their energies agreed within 0.13 meV per atom in nine of ten, but about one magnetic run in fifty ended in another state."}, "notes": ["A learned potential took the relaxation's first steps, and DFT finished it. No distortion of lower symmetry was looked for, except any that an order of spins or orbitals brings, so the crystal may be unstable against one.", "The values with spin–orbit coupling rest on a further run, with no atom moved. All the others leave it out. In our tests on six compounds, our DFT code and VASP differed by 0.01 eV per atom on average in the coupling's effect on the formation energy.", "The hull is built from a list of measured and predicted phases of these elements, in the same method. Most of those were relaxed by a learned potential and then loosely by DFT, which in a few left the potential's cell as it was.", "In our tests the cohesive energies of 22 transition metals missed by 0.4 eV per atom on average, and a compound carries its elements' errors in proportion.", "The states at the Fermi level are averaged over about 0.1 eV.", "The formation energy is relative to fcc Rh, fcc Pt and grey Sn.", "r²SCAN puts grey tin, the reference for Sn, about 0.1 eV per atom too far below white tin, the metal (against the real difference in Mehl et al., arXiv:2010.07168). So a metal's formation energy can be about 0.1 eV too high for each Sn atom, as our fit to measured intermetallics also finds, with a wide scatter. That changes its energy above the hull only where elemental Sn is a competing phase."], "structure": {"cell": {"a": 4.032, "c": 5.58}, "sites": [["Rh", "1a", 0, 0, 0], ["Pt", "1b", 0, 0, 0.5], ["Sn", "2d", "1/3", "2/3", 0.2425]], "relaxed_in": "r²SCAN", "before_relaxation": {"source": "a guess, made by putting other elements into another crystal's structure, and relaxing or resizing it with learned potentials", "space_group": "P-3m1", "cell": {"a": 4.035, "c": 5.553}, "sites": [["Rh", "1a", 0, 0, 0], ["Pt", "1b", 0, 0, 0.5], ["Sn", "2d", "1/3", "2/3", 0.2437]]}}, "values": {"formation_energy_eV_per_atom": -0.565, "energy_above_hull_meV_per_atom": 0, "cohesive_energy_eV_per_atom": 4.98, "band_gap_eV": 0.0, "states_at_fermi_level_per_eV_per_atom": 0.38, "unenhanced_sommerfeld_coefficient_mJ_per_K2_per_mol_of_atoms": 0.89, "density_g_per_cm3": 11.32, "volume_Å3_per_atom": 19.64, "magnetic_order": "none", "formation_energy_with_spin_orbit_eV_per_atom": -0.544, "band_gap_with_spin_orbit_eV": 0.0, "states_at_fermi_level_with_spin_orbit_per_eV_per_atom": 0.39, "dimensions_of_bonding": 3, "is_polar": false, "nearest_neighbours_Å": {"Rh–Sn": 2.69, "Pt–Sn": 2.74}, "neighbours": {"Rh": "6 Sn at 2.69 Å and 2 Pt at 2.79 Å", "Pt": "6 Sn at 2.74 Å and 2 Rh at 2.79 Å", "Sn": "3 Rh at 2.69 Å and 3 Pt at 2.74 Å"}, "shortest_distances_of_other_pairs_Å": {"Sn–Sn": 3.57}, "lowest_mixture_of_other_formulas": [{"formula": "RhPt3Sn4", "space_group": "P2/m", "share_of_atoms": 0.5, "formation_energy_eV_per_atom": -0.585, "structure_is_by_analogy": true}, {"formula": "Rh3PtSn4", "space_group": "Pm", "share_of_atoms": 0.5, "formation_energy_eV_per_atom": -0.528, "structure_is_by_analogy": true}], "energy_above_that_mixture_meV_per_atom": -8}, "notes_on_the_results": {"notes": ["Learned potentials relaxed some other structures of this formula and put them higher, and DFT didn't calculate them, so one may still be lower. The nearest is in space group Pmc2_1, and is estimated to lie about 20 meV per atom higher.", "The relaxed crystal is itself among the listed phases, one built by analogy with a form of IrPtSn₂.", "No lower state came from starting with parallel or opposed spins."]}, "run_times": {"relaxation_and_ground_state": ["The learned potential PET-MAD, first guess at the structure, which DFT may not use (4 atoms): 9 s on 4 vCPUs (AMD EPYC).", "Our DFT code, r²SCAN single point, 8 runs: from 4 s (4 atoms, 486 k-points, light settings) to 13 s (8 atoms, 243 k-points, spin-polarised, light settings) on 4 vCPUs (AMD EPYC), summing to 68 s.", "Our DFT code, r²SCAN single point, 2 runs (8 atoms, 288 k-points, spin-polarised, light settings): 14 to 16 s each on 16 vCPUs (AMD EPYC).", "Our DFT code, r²SCAN relaxation (4 atoms, 486 k-points, 5 steps): 17 s on 4 vCPUs (AMD EPYC).", "Our DFT code, r²SCAN relaxation (4 atoms, 3,468 k-points, 4 steps): 20 s on 16 vCPUs (AMD EPYC).", "Our DFT code, r²SCAN single point with band energies (4 atoms, 700 k-points, bands at 325 k-points): 18 s on 4 vCPUs (AMD EPYC).", "Our DFT code, r²SCAN single point with density of states (4 atoms, 2,156 k-points): 24 s on 4 vCPUs (AMD EPYC).", "Our DFT code, r²SCAN+SOC single point with density of states (4 atoms, 2,156 k-points): 17 s on 16 vCPUs (AMD EPYC).", "Together these used 27 vCPU-minutes."]}}